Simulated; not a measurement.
{"property": "migration barrier of a dopant or an impurity", "host": "Rh", "host_structure": "fcc", "guest": "Co", "defect": "Co on a site of Rh, paired with a vacancy of Rh", "definition": "The highest point of the lowest path that was found on which the guest can travel without end in at least one direction, counted from the defect's lowest form (a form is a relaxed local minimum). As for diffusion in equilibrium, the path needn't pass through that form, though a guest that starts there has to get out of it first. Only paths on which the vacancy stays within 3.9 Å of the guest's site count, so the path has any way that the vacancy needs round the guest as well as their exchange. It leaves out the energy to form the vacancy.", "method": "Plane-wave PAW DFT in our DFT code, on the host's r²SCAN lattice, with the supercell fixed and all atoms free. Forms were relaxed from many starts and joined by climbing-image elastic bands, in r²SCAN at 420 eV, in 108 sites with 2×2×2 k-points. In all it took 8 relaxations and 8 bands in r²SCAN. r²SCAN's barrier is from single points on the deciding structures, at 520 eV with 4×4×4 k-points. The moments were free, from one start in which none was reversed. There is no zero-point, thermal, spin–orbit or added dispersion term.", "known_errors": "r²SCAN missed 10 measured activation energies of solutes in Cu and Al by 0.23 eV on average (at worst 0.56 too low). No other host was checked. The search can miss a lower form or path. A second one, with other random starts and twice the effort, moved 3 of 97 barriers by over 0.1 eV. VASP, on the same structures, came within 0.02 eV of 18 r²SCAN barriers of closed-shell defects in hosts with a gap, on average, and 0.11 at worst.", "migration_barrier_eV": {"r2SCAN": 1.57}, "r2SCAN_barrier_is_for_travel": "in all three dimensions", "highest_hop_in_which_the_guest_moves": {"top_over_the_lowest_form_eV": {"r2SCAN": 1.07}, "top_over_its_own_lower_end_in_r2SCAN_as_relaxed_eV": 1.04}, "diffusion_by_thermal_vacancies": {"about": "The activation energy is the formation energy, less the binding (positive if they attract), plus the migration barrier, all in r²SCAN.", "r2SCAN_vacancy_formation_eV": 1.81, "r2SCAN_binding_of_the_lowest_pair_eV": -0.06, "r2SCAN_activation_energy_eV": 3.43}, "directions": {"about": "These are r²SCAN's as relaxed, and those by extent count from form A. Directions and planes are in the conventional cell, and stand for their equivalents, which together may span more dimensions than one path does. All but the lowest had a lighter search, and so are upper bounds.", "r2SCAN_barriers_by_extent_of_travel_eV": {"in all three dimensions": 1.47}}, "path": {"about": "Structures and energies here are r²SCAN's as relaxed, before the final single points, and energies count from form A. A letter stands for all of a form's copies by symmetry, and a hop may be taken either way. Up to five of the lowest forms are listed, with those on the path. Other atoms than those named may lie well off their sites.", "forms": {"A": {"r2SCAN_energy_eV": 0.0, "is": "Co on a site of Rh, with a site of Rh empty 2.7 Å from its own. Nearest to the guest are 11 Rh at 2.62 to 2.73 Å."}, "B": {"r2SCAN_energy_eV": 0.01, "is": "Co on a site of Rh, with a site of Rh empty 3.8 Å from its own. Nearest to the guest are 12 Rh at 2.66 to 2.68 Å."}}, "hops": [{"hop": 1, "between": ["A", "A"], "largest_moves": "Rh by 2.6 Å", "r2SCAN_energies_along_it_eV": [0.0, 0.34, 1.15, 1.47, 1.25, 0.74, 0.23, 0.0], "is_the_highest": true}, {"hop": 2, "between": ["A", "A"], "largest_moves": "Co by 2.6 Å", "r2SCAN_energies_along_it_eV": [0.0, 0.26, 0.84, 1.04, 0.83, 0.26, 0.0]}], "a_sequence_of_hops_that_repeats": [1, 2], "at_the_highest_saddle": "Nearest to the guest are 11 Rh at 2.36 to 2.84 Å."}, "r2SCAN_as_relaxed_by_sites_in_the_supercell_eV": {"108": 1.47}, "structures": {"about": "The cells are the host's r²SCAN ones. The atoms are those within 4.5 Å of the guest, in Å from it, as r²SCAN relaxed them. The saddle needn't lie beside the lowest form.", "space_group": "Fm-3m (225)", "conventional_cell_ang": [[3.8, 0.0, 0.0], [0.0, 3.8, 0.0], [0.0, 0.0, 3.8]], "supercell_ang": [[0.0, 0.0, 11.4], [11.4, 0.0, 0.0], [0.0, 11.4, 0.0]], "lowest_form": ["Co 0.00 0.00 0.00", "Rh 1.84 -0.01 -1.86", "Rh -0.01 1.84 -1.86", "Rh 1.84 -0.01 1.86", "Rh -0.01 1.84 1.86", "Rh -1.91 1.85 0.00", "Rh 1.85 -1.91 0.00", "Rh -1.93 -0.04 -1.88", "Rh -0.04 -1.93 -1.88", "Rh -1.93 -0.04 1.88", "Rh -0.04 -1.93 1.88", "Rh -1.93 -1.93 0.00", "Rh -0.01 3.73 0.00", "Rh 3.73 -0.01 0.00", "Rh -0.04 -0.04 -3.79", "Rh -0.04 -0.04 3.79", "Rh -0.04 -3.84 0.00", "Rh -3.84 -0.04 0.00"], "highest_saddle": ["Co 0.00 0.00 0.00", "Rh 0.91 1.98 -0.91", "Rh -1.85 -1.71 -0.06", "Rh 0.06 -1.71 1.85", "Rh 0.05 -1.69 -1.96", "Rh 1.96 -1.69 -0.05", "Rh -1.83 0.19 1.83", "Rh -1.79 0.22 -1.95", "Rh 1.95 0.22 1.79", "Rh 0.11 2.09 1.75", "Rh -1.75 2.09 -0.11", "Rh 2.01 0.09 -2.01", "Rh 0.06 -3.60 -0.06", "Rh -3.72 0.21 -0.06", "Rh 0.06 0.21 3.72", "Rh 0.06 0.21 -3.84", "Rh 3.84 0.21 -0.06", "Rh 0.03 4.12 -0.03", "Rh -1.85 -3.60 1.85", "Rh -1.85 -3.60 -1.96", "Rh 1.96 -3.60 1.85"]}, "warnings_in_any_run_including_those_set_aside": {"cutoff_below_recommended": "The cutoff of 420 eV is below the recommended 500 eV.", "neb_electronic_states": "The barrier may be based on energies from two different electronic states."}, "run_times": ["a stretch of the search, which is many r²SCAN relaxations and elastic bands, in our DFT code, 3 runs (107 atoms): 1,547 to 6,863 s each on 32 vCPUs (AMD EPYC).", "r²SCAN single point, at the higher cutoff and on the finer mesh, in our DFT code, 3 runs (107 atoms): 816 to 1,039 s each on 16 vCPUs (AMD EPYC).", "r²SCAN single point, at the higher cutoff and on the finer mesh, in our DFT code, 3 runs (107 atoms): 640 to 845 s each on 32 vCPUs (AMD EPYC).", "r²SCAN relaxation and single point of a cell without the pair, in our DFT code, 3 runs (107 to 108 atoms): 448 to 1,158 s each on 16 vCPUs (AMD EPYC).", "r²SCAN relaxation and single point of a cell without the pair, in our DFT code (108 atoms): 798 s on 32 vCPUs (AMD EPYC)."]}